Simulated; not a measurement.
{"formula": "BaTa2O6", "space_group": "P-31m", "property": "Seebeck coefficient against doping and temperature", "of": {"carriers": "electrons"}, "method": {"name": "Boltzmann equation at a constant relaxation time, on HSE06's bands with spin–orbit coupling, as our own script fitted them to its levels and r²SCAN's", "program": "The DFT code and BoltzTraP2 26.3.1", "known_error": "In our only tests with gaps over 1 eV in r²SCAN, on three oxides and TiCoSb, whose gaps reach 2.2 eV, it fell short of all 14 measured coefficients, typically by a third."}, "notes": ["BoltzTraP2 interpolated the bands from 47 k-points that symmetry leaves distinct, and misses further points near the edges by about 3 meV.", "Each mass is that of one parabolic band with as many electrons and the same conductivity or Seebeck coefficient.", "The values without an axis are for grains of all orientations side by side.", "While one sign of carrier conducts, the coefficient depends on how the relaxation time changes with energy, and not on its length. The second set of values has scattering in proportion to the density of states, which in doped crystals missed measurements by more, nearly always falling short, and sometimes had the wrong sign.", "Doping only moves the Fermi level in the static crystal's bands, which is crude at 10²¹ per cm³. Phonon drag and polarons are left out, and whether the crystal can be so doped or so heated isn't calculated.", "The remaining notes are on the crystal's structure and ground state.", "In a wide-gap oxide of Ti, V, Nb, Ta, Mo or W, the gap in r²SCAN is typically 0 to 15% below the measured edge of absorption, by our tests."], "caution": "Some of these results are doubtful; see the notes after them.", "values": {"net_doping_per_cm3": [1e+18, 1e+19, 1e+20, 1e+21], "seebeck_coefficient_microvolt_per_K": {"300 K": [-805, -607, -410, -218], "600 K": [-872, -674, -475, -278], "900 K": [-902, -703, -505, -306]}, "seebeck_coefficient_with_scattering_by_density_of_states_microvolt_per_K": {"300 K": [-720, -522, -327, -157], "600 K": [-836, -638, -441, -248], "900 K": [-902, -704, -506, -311]}, "seebeck_coefficient_by_axis_microvolt_per_K": {"a": {"300 K": [-812, -613, -416, -224], "600 K": [-877, -678, -480, -282], "900 K": [-906, -708, -510, -311]}, "c": {"300 K": [-782, -584, -386, -196], "600 K": [-850, -651, -453, -255], "900 K": [-875, -677, -479, -280]}}, "conductivity_over_relaxation_time_1e18_per_ohm_m_s": {"300 K": [0.0051, 0.051, 0.5, 4.7], "600 K": [0.0035, 0.035, 0.35, 3.4], "900 K": [0.0028, 0.028, 0.28, 2.7]}, "conductivity_over_relaxation_time_by_axis_1e18_per_ohm_m_s": {"a": {"300 K": [0.006, 0.06, 0.6, 5.6], "600 K": [0.0043, 0.043, 0.43, 4.2], "900 K": [0.0035, 0.035, 0.35, 3.4]}, "c": {"300 K": [0.0032, 0.032, 0.32, 2.8], "600 K": [0.0019, 0.019, 0.19, 1.8], "900 K": [0.0013, 0.013, 0.13, 1.3]}}, "fermi_level_above_the_conduction_band_bottom_eV": {"300 K": [-0.18, -0.12, -0.06, 0.0], "600 K": [-0.42, -0.3, -0.18, -0.06], "900 K": [-0.68, -0.5, -0.32, -0.14]}, "conductivity_mass_in_electron_masses": {"300 K": [5.5, 5.5, 5.6, 6.1], "600 K": [8.0, 8.0, 8.0, 8.3], "900 K": [10, 10, 10, 10]}, "seebeck_mass_in_electron_masses": {"300 K": [11, 11, 11, 11], "600 K": [9.4, 9.4, 9.4, 9.2], "900 K": [7.9, 7.9, 7.8, 7.7]}, "highest_power_factor_over_relaxation_time_1e10_W_per_m_K2_s": {"300 K": 22, "600 K": 26, "900 K": 25}, "doping_at_that_power_factor_per_cm3": {"300 K": 1e+21, "600 K": 1e+21, "900 K": 1e+21}, "seebeck_coefficient_at_that_power_factor_microvolt_per_K": {"300 K": -218, "600 K": -278, "900 K": -306}, "gap_of_these_bands_eV": 5.92}, "structure": {"cell": {"a": 5.351, "c": 5.679}, "sites": [["Ba", "1a", 0, 0, 0], ["Ta", "2d", "1/3", "2/3", 0.5], ["O", "6k", 0.3953, 0, 0.303]], "relaxed_in": "r²SCAN", "starting_structure": "a calculated one from the Alexandria database"}, "ground_state": {"method": "r²SCAN", "program": "dft", "energy_above_hull_meV_per_atom": 17, "magnetic_order": "none"}, "notes_on_the_results": {"notes": ["The electrons are so heavy that they may hop rather than move in bands, which the calculation assumes.", "The bands are r²SCAN's, corrected by a fit to HSE06's own levels at 43 k-points. Near the edges the fit misses a point that is left out of it by about 3 meV, on average.", "The bands have a gap of 5.92 eV, against a gap of 4.82 eV in r²SCAN with spin–orbit coupling.", "Within 0.3 eV of their bottom, the conduction bands have minima at M (3 valleys), at a point near k = (0.33, 0.33, 0.33) (2 valleys, 0.07 eV higher), at a point near k = (0.54, −0.07, 0.14) (6 valleys, 0.11 eV higher), at a point near k = (0.33, 0.33, 0.44) (2 valleys, 0.14 eV higher) and further off at other points. Here k is in the reciprocal axes of the conventional cell. Valleys with a barrier of under 15 meV between them count as one.", "The highest power factor is sought among the dopings of 10¹⁷ to 10²¹ per cm³ that give the coefficient the carriers' own sign, and leave the Fermi level within 0.5 eV of the gap. At 300, 600 and 900 K it is still rising at one of those limits.", "The remaining notes are on the crystal's structure and ground state.", "The crystal lies 17 meV per atom above another structure of this formula, one built by analogy with a form of BaNb₂O₆, in space group Pbam."]}, "run_times": {"this_property": ["r²SCAN+SOC single point with band energies, 2 runs (9 atoms, 81 k-points): 11 s (bands at 44 k-points) and 11 s (bands at 54 k-points) on 16 vCPUs (AMD EPYC).", "r²SCAN+SOC single point with band energies, 2 runs (9 atoms, 81 k-points): 14 s (bands at 13 k-points) and 15 s (bands at 12 k-points) on 4 vCPUs (AMD EPYC).", "Gaussian-process model of a hybrid's correction to the bands, 3 runs: 1 to 2 s each on 4 vCPUs (AMD EPYC), summing to 4 s.", "HSE06+SOC single point with band energies, 2 runs (9 atoms, 4×4×4 k-mesh, light settings): 77 s (bands at 12 k-points) and 99 s (bands at 18 k-points) on 16 vCPUs (AMD EPYC).", "BoltzTraP2, band interpolation and Boltzmann transport (9 atoms, 12 bands, 47 irreducible k-points): 8 s on 4 vCPUs (AMD EPYC).", "BoltzTraP2, band interpolation and search for valleys (9 atoms, 12 bands, 47 irreducible k-points): 3 s on 4 vCPUs (AMD EPYC).", "Together these used 56 vCPU-minutes."]}}